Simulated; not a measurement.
{"formula": "MgCd4Te5", "space_group": "I-4m2", "property": "relaxed structure and formation energy", "method": {"name": "r²SCAN+rVV10", "program": "dft", "known_error": "On compounds with a large volume per atom in our tests, it missed measured formation enthalpies by 0.06 eV per atom and volumes by 1.7% on average. Its competing phases and elements may have used any of our builds. Put on one zero, their energies agreed within 0.13 meV per atom in nine of ten, but about one magnetic run in fifty ended in another state."}, "notes": ["A learned potential took the relaxation's first steps, and DFT finished it. No distortion of lower symmetry was looked for, except any that an order of spins or orbitals brings, so the crystal may be unstable against one.", "The values with spin–orbit coupling rest on a further run, with no atom moved. All the others leave it out.", "The hull is built from a list of measured and predicted phases of these elements, in the same method. Most of those were relaxed by a learned potential and then loosely by DFT, which in a few left the potential's cell as it was.", "A label such as Cd1 counts that element's sites, in the structure's order.", "The formation energy is relative to hcp Mg, hcp Cd and trigonal Te.", "The gap in r²SCAN+rVV10 is typically 20 to 30% too narrow, by our tests.", "With spin–orbit coupling a gap in r²SCAN+rVV10 is usually too narrow, so it needn't be nearer the real one than the gap without."], "values": {"formation_energy_eV_per_atom": -0.618, "energy_above_hull_meV_per_atom": 1, "cohesive_energy_eV_per_atom": 2.58, "band_gap_eV": 1.47, "gap_is_direct": true, "least_direct_gap_eV": 1.47, "density_g_per_cm3": 5.37, "volume_Å3_per_atom": 34.39, "magnetic_order": "none", "formation_energy_with_spin_orbit_eV_per_atom": -0.61, "band_gap_with_spin_orbit_eV": 1.22, "least_direct_gap_with_spin_orbit_eV": 1.22, "dimensions_of_bonding": 3, "is_polar": false, "nearest_neighbours_Å": {"Mg–Te": 2.79, "Cd–Te": 2.82}, "neighbours": {"Mg": "4 Te at 2.79 Å [MgTe₄ tetrahedron]", "Cd1": "4 Te at 2.82 Å [CdTe₄ tetrahedron]", "Cd2": "4 Te (2 at 2.82 and 2 at 2.83 Å) [CdTe₄ tetrahedron]", "Te1": "4 Cd at 2.82 Å", "Te2": "2 Mg at 2.79 Å and 2 Cd at 2.83 Å", "Te3": "4 Cd at 2.82 Å"}, "lowest_mixture_of_other_formulas": [{"formula": "CdTe", "space_group": "F-43m", "share_of_atoms": 0.8, "formation_energy_eV_per_atom": -0.517, "structure_is_from": "the Materials Project"}, {"formula": "MgTe", "space_group": "P6_3mc", "share_of_atoms": 0.2, "formation_energy_eV_per_atom": -1.029, "structure_is_from": "the Materials Project"}], "energy_above_that_mixture_meV_per_atom": 1}, "structure": {"cell": {"a": 4.602, "c": 32.477}, "sites": [["Mg", "2a", 0, 0, 0], ["Cd", "4e", 0, 0, 0.1997], ["Cd", "4e", 0, 0, 0.4009], ["Te", "2c", 0, 0.5, 0.25], ["Te", "4f", 0, 0.5, 0.0484], ["Te", "4f", 0, 0.5, 0.6494]], "relaxed_in": "r²SCAN+rVV10", "before_relaxation": {"source": "a calculated one, made by putting other elements into a structure from the Materials Project or the Crystallography Open Database and relaxing it with the learned potential PET-OMat", "space_group": "I-4m2", "cell": {"a": 4.679, "c": 32.86}, "sites": [["Mg", "2a", 0, 0, 0], ["Cd", "4e", 0, 0, 0.1995], ["Cd", "4e", 0, 0, 0.4015], ["Te", "2c", 0, 0.5, 0.25], ["Te", "4f", 0, 0.5, 0.048], ["Te", "4f", 0, 0.5, 0.649]]}}, "notes_on_the_results": {"notes": ["Through its 4 Te, Mg shares corners with 4 Mg (Mg–Te–Mg 111°) and 8 Cd. Through its 4 Te, Cd1 shares corners with 12 Cd (Cd–Te–Cd 109 to 110°). Through its 4 Te, Cd2 shares corners with 4 Mg and 8 Cd (Cd–Te–Cd 109 to 110°).", "Another structure of this formula, one from Alexandria in space group R3m, is level with the crystal, and has nearly the same volume.", "No moments survive from a start with parallel spins.", "The band gap is direct, at Γ."]}, "run_times": {"relaxation_and_ground_state": ["The learned potential PET-MAD, first guess at the structure, which DFT may not use (10 atoms): 12 s on 4 vCPUs (Intel Xeon).", "r²SCAN+rVV10 single point, 3 runs (10 atoms): from 7 s (25 k-points) to 21 s (25 k-points, spin-polarised) on 4 vCPUs (Intel Xeon), summing to 47 s.", "r²SCAN+rVV10 relaxation (10 atoms, 25 k-points, 5 steps): 26 s on 4 vCPUs (Intel Xeon).", "r²SCAN+rVV10 single point with band energies, 2 runs (10 atoms, 25 k-points): 9 s (bands at 3 k-points) and 21 s (bands at 49 k-points) on 4 vCPUs (Intel Xeon 6975P-C).", "r²SCAN+rVV10+SOC single point with band energies (10 atoms, 25 k-points, bands at 10 k-points): 42 s on 4 vCPUs (Intel Xeon Platinum 8488C).", "r²SCAN+rVV10+SOC single point with band energies (10 atoms, 25 k-points, with a search for the band edges over many further k-points): 14 s on 16 vCPUs (AMD EPYC).", "Together these used 14 vCPU-minutes."]}}